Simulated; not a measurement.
{"formula": "BaAgGaF6", "space_group": "P312", "property": "effective masses", "method": {"name": "r²SCAN without spin–orbit coupling or phonons, as the bare bands' conductivity masses, averaged over each edge's carriers at 300 K", "program": "The DFT code and BoltzTraP2 26.3.1", "known_error": "We have no test on bands as narrow as its holes', whose masses depend strongly on the functional, and whose real carriers often hop as small polarons, while in our tests the electrons' masses of 12 semiconductors were 8% off HSE06's."}, "notes": ["A carrier's mass is the harmonic mean over directions.", "The distance to the next band is the least at one k-point, among the states within 0.1 eV of the edge.", "A density-of-states mass gives the effective density of states at 300 K, and can lie under the conductivity mass where a band isn't parabolic.", "Spin–orbit coupling splits a degenerate valence top, and can make the holes' density-of-states mass lighter.", "Values are capped at 50 mₑ. A heavier mass is only rough, and the interpolation's noise can make it far too light.", "The remaining notes are on the crystal's structure and ground state.", "r²SCAN puts Cu's and Ag's filled d levels too high, so such a compound's gap is typically 1 to 2 eV too narrow, and can close."], "values": {"electron_mass_mₑ": 0.59, "electron_masses_by_direction_mₑ": {"in the ab plane": 0.56, "along c": 0.65}, "electron_density_of_states_mass_mₑ": 0.58, "effective_density_of_conduction_states_at_300_K_per_cm3": 1.1e+19, "conduction_bottom_at": "Γ", "distance_to_the_next_conduction_band_eV": 3.06, "hole_mass_mₑ": "over 50", "hole_masses_by_direction_mₑ": {"in the ab plane": 47, "along c": "over 50"}, "hole_density_of_states_mass_mₑ": 39, "effective_density_of_valence_states_at_300_K_per_cm3": 6.1e+21, "valence_top_at": "A", "distance_to_the_next_valence_band_eV": 0.0}, "structure": {"cell": {"a": 5.794, "c": 5.236}, "sites": [["Ag", "1a", 0, 0, 0], ["Ba", "1d", "1/3", "2/3", 0.5], ["Ga", "1e", "2/3", "1/3", 0], ["F", "6l", 0.4003, 0.0627, 0.7918]], "relaxed_in": "r²SCAN", "starting_structure": "a calculated one from the Alexandria database"}, "ground_state": {"method": "r²SCAN", "program": "dft", "energy_above_hull_meV_per_atom": 51, "magnetic_order": "none"}, "notes_on_the_results": {"notes": ["Holes, whose edge lies at A: 47.4 mₑ in the ab plane and 170 along c, with a harmonic mean of 62. Their density-of-states mass, with all bands and valleys, is 39.0 mₑ. Two bands meet at the edge."]}, "run_times": {"this_property": ["r²SCAN single point with band energies, 4 runs (9 atoms, 80 k-points): from 8 s (bands at 1 k-point) to 16 s (bands at 65 k-points) on 4 vCPUs (AMD EPYC), summing to 52 s.", "r²SCAN single point with band energies, 2 runs (9 atoms, 80 k-points, bands at 320 k-points): 12 to 23 s each on 16 vCPUs (AMD EPYC).", "BoltzTraP2, band interpolation and Boltzmann transport (9 atoms, 3 bands, 118 irreducible k-points): 5 s on 4 vCPUs (AMD EPYC).", "Together these used 13 vCPU-minutes."]}}